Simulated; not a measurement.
{"formula": "Ti6PdGe", "space_group": "Pm-3", "property": "magnetic moments under pressure", "method": {"name": "r²SCAN, from cells of slightly less and more volume with the shape and atoms relaxed, at 0 K", "program": "dft", "known_error": "In our tests of r²SCAN on three strongly magnetic metals, the net moment's fall with pressure was within 12% of the measured one in two of them, but three times too small in YFe₂, and in 29 crystals whose d ln m/d ln V was 1 or more, another meta-GGA found no magnetic order in half, and typically differed by a factor of two in the rest."}, "caution": "Some of these results are doubtful; see the notes after them.", "values": {"log_moment_slope_with_log_volume": null, "hydrostatic_bulk_modulus_GPa": 135}, "structure": {"cell": {"a": 5.038}, "sites": [["Ti", "6f", 0.2462, 0, 0.5], ["Pd", "1a", 0, 0, 0], ["Ge", "1b", 0.5, 0.5, 0.5]], "relaxed_in": "r²SCAN", "starting_structure": "a calculated one from the Alexandria database"}, "ground_state": {"method": "r²SCAN", "program": "dft", "energy_above_hull_meV_per_atom": 21, "magnetic_order": "ferromagnetic", "kind_of_order_is_decided_in_this_method": false}, "notes_on_the_results": {"notes": ["With 2% less and more volume (steps of 0.02 in ln V), and the shape and atoms relaxed, in the same magnetic order, the pressure changes by +2.79 and −2.61 GPa, which is a bulk modulus of 135 GPa.", "The integral of the spin density's size, which is 0.07 μB per atom, changes by −35.04% when squeezed and by +18.70% when stretched. Those make no single slope, as where the spin state changes. The squeezed side alone gives a d ln m/d ln V of 17.52 and the stretched side 9.35, and neither counts as a result.", "The remaining notes are on the crystal's structure and ground state.", "The magnetic order is undecided, since the lowest states are too close to rank with confidence. DFT often gives a metal weak moments that the real one lacks, so this one's may not be real."]}, "run_times": {"this_property": ["r²SCAN relaxation in a fixed cell, 3 runs (8 atoms, 686 k-points, spin-polarised, 3 steps): 13 to 14 s each on 16 vCPUs (AMD EPYC), summing to 41 s."]}}